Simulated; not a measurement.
{"formula": "Ni12ZnB5", "space_group": "Immm", "property": "electric field gradients and quadrupole couplings", "method": {"name": "r²SCAN", "program": "our DFT code", "known_error": "In our tests on 74 crystals, 83 quadrupole couplings of various elements lay typically 10% from the measured ones, and within 25% four times in five, though small ones can be far off."}, "notes": ["The gradients are for atoms at rest. Vzz is the tensor's principal value of largest size. A coupling is the size of eQVzz/h, for the isotope's tabulated quadrupole moment Q (Stone, IAEA, INDC(NDS)-0833, 2021). A site's number counts its element's sites in the structure's order."], "caution": "Some of these results are doubtful; see the notes after them.", "values": {"sites": {"Ni1": {"Vzz_1e21_V_per_m2": 3.19, "asymmetry": 0.45, "isotope": "61Ni", "quadrupole_coupling_size_MHz": 12.5, "highest_NQR_line_MHz": 6.46}, "Ni2": {"Vzz_1e21_V_per_m2": -3.67, "asymmetry": 0.99, "isotope": "61Ni", "quadrupole_coupling_size_MHz": 14.4, "highest_NQR_line_MHz": 8.28}, "Ni3": {"Vzz_1e21_V_per_m2": 3.56, "asymmetry": 0.81, "isotope": "61Ni", "quadrupole_coupling_size_MHz": 13.9, "highest_NQR_line_MHz": 7.69}, "Zn": {"Vzz_1e21_V_per_m2": -2.69, "asymmetry": 0.56, "isotope": "67Zn", "quadrupole_coupling_size_MHz": 7.95, "highest_NQR_line_MHz": 2.26}, "B1": {"Vzz_1e21_V_per_m2": -0.81, "asymmetry": 0.29, "Vzz_axis": "along c", "isotope": "11B", "quadrupole_coupling_size_MHz": 0.798, "highest_NQR_line_MHz": 0.404}, "B2": {"Vzz_1e21_V_per_m2": 0.79, "asymmetry": 0.83, "Vzz_axis": "along b (towards a neighbouring B)", "isotope": "11B", "quadrupole_coupling_size_MHz": 0.772, "highest_NQR_line_MHz": 0.428}, "B3": {"Vzz_1e21_V_per_m2": 0.57, "asymmetry": 0.24, "Vzz_axis": "along b", "isotope": "11B", "quadrupole_coupling_size_MHz": 0.561, "highest_NQR_line_MHz": 0.283}}}, "structure": {"cell": {"a": 6.624, "b": 6.651, "c": 7.456}, "sites": [["Ni", "8l", 0, 0.1873, 0.2748], ["Ni", "8m", 0.3109, 0, 0.1776], ["Ni", "8n", 0.2168, 0.3174, 0], ["Zn", "2a", 0, 0, 0], ["B", "2c", 0.5, 0.5, 0], ["B", "4h", 0, 0.3501, 0.5], ["B", "4j", 0.5, 0, 0.3808]], "relaxed_in": "r²SCAN", "starting_structure": "a calculated one from the Alexandria database"}, "ground_state": {"method": "r²SCAN", "program": "our DFT code", "energy_above_hull_meV_per_atom": 41, "magnetic_order": "none"}, "notes_on_the_results": {"notes": ["By Löwdin's projections, B1's p orbital along the axis of Vzz holds 1.01 electrons, and the two across it 0.87 each on average; B2's p orbital along the axis of Vzz holds 0.81 electrons, and the two across it 1.00 each on average; B3's p orbital along the axis of Vzz holds 0.95 electrons, and the two across it 0.96 each on average. These counts move charge from anions to cations, so they compare only between sites with like neighbours, and to about 0.03 electron. In our tests an imbalance of under 0.2 electron followed the gradient poorly.", "The gradient at Ni1, Ni2 and Ni3 is less sure than the known error says. In our repeats of gradients over 0.3 × 10²¹ V/m² that passed our other checks, our DFT code's and VASP's sizes differed by over a quarter at 17 of 48 sites of Ni and 12 of 44 of Ir, against 4% of all others.", "At Ni1, Ni2, Ni3 and Zn, a coarser mesh of k-points may change the gradient by up to a quarter, or by 0.04 × 10²¹ V/m² where it is small.", "Where the asymmetry is near 1, Vzz's sign and axis say little."]}, "run_times": {"this_property": ["Our DFT code, r²SCAN single point with electric field gradients, 2 runs (18 atoms): 21 s (576 k-points) and 33 s (11×11×11 k-mesh) on 16 vCPUs (AMD EPYC).", "Our DFT code, r²SCAN single point (18 atoms, 576 k-points): 33 s on 16 vCPUs (AMD EPYC).", "Together these used 23 vCPU-minutes."]}}